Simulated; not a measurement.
{"formula": "Mg2CdZn2Te5", "space_group": "I-4m2", "property": "surface energy and band edges", "of": {"face": "(1 0 1)", "terminations": ["Zn, with Te at 0.20 Å and Mg at 0.89 Å beneath it as cut", "Te, with Zn at 0.20 Å, Te at 0.86 Å and Mg at 1.09 Å beneath it as cut"]}, "method": {"name": "r²SCAN+rVV10 on a slab", "program": "dft"}, "notes": ["The cut breaks 2.8 Mg–Te (2.77 to 2.78 Å), 2.8 Zn–Te (2.66 Å) and 1.4 Cd–Te (2.81 Å) bonds per nm², for the two new faces together.", "The slab's two sides differ, so its energy and stress are their means, and any pair of numbers is in the order of the terminations.", "The slab is bare and stoichiometric. A learned potential (PET-OMat) chose its cut.", "The values leave out spin–orbit coupling.", "The remaining notes are on the crystal's structure and ground state.", "The gap in r²SCAN+rVV10 is typically 20 to 30% too narrow, by our tests.", "With spin–orbit coupling a gap in r²SCAN+rVV10 is usually too narrow, so it needn't be nearer the real one than the gap without."], "caution": "Some of these results are doubtful; see the notes after them.", "structure": {"cell": {"a": 4.446, "c": 31.845}, "sites": [["Mg", "4e", 0, 0, 0.1979], ["Cd", "2a", 0, 0, 0], ["Zn", "4e", 0, 0, 0.4005], ["Te", "2c", 0, 0.5, 0.25], ["Te", "4f", 0, 0.5, 0.0538], ["Te", "4f", 0, 0.5, 0.6456]], "relaxed_in": "r²SCAN+rVV10", "starting_structure": "a calculated one, made by putting other elements into a structure from the Materials Project or the Crystallography Open Database and relaxing it with the learned potential PET-OMat", "slab": {"atoms": 50, "thickness_A": 22.0, "surface_cell": {"a": 4.45, "b": 16.23, "gamma": 97.9}}}, "values": {"mean_surface_energy_J_per_m2": null, "ionisation_energy_eV": null, "electron_affinity_eV": null}, "ground_state": {"method": "r²SCAN+rVV10", "program": "dft", "energy_above_hull_meV_per_atom": 15, "magnetic_order": "none"}, "notes_on_the_results": {"notes": ["As cut, the slab has an electric field inside, from a polar cut or from charge that passes between its sides, and it wasn't relaxed. Another termination of this face needn't have one. Such a field tilts a slab's levels, and makes its energy depend on its thickness. So its figures are unreliable, and none is given as a value."], "on_the_method": {"known_error": "None applies, since it gives no value."}}, "run_times": {"this_property": ["The learned potential PET-OMat, first guess at the structure, which DFT may not use (10 atoms): 10 s on 4 vCPUs (AMD EPYC).", "The learned potential PET-OMat, screening and relaxations of candidate slabs, 4 runs (at most 128 atoms): from 31 s (1 face) to 4.1 min (14 faces) on 16 vCPUs (Intel Xeon), summing to 6.3 min.", "r²SCAN+rVV10 relaxation in a fixed cell, 8 runs (cell with vacuum): from 17 s (20 atoms, 9 k-points, 5 steps) to 2.6 min (80 atoms, 4 k-points, 5 steps) on 16 vCPUs (AMD EPYC), summing to 8.1 min.", "r²SCAN+rVV10 single point, 15 runs: from 18 s (20 atoms, 16 k-points, cell with vacuum) to 3.9 min (50 atoms, 52 k-points, cell with vacuum) on 16 vCPUs (AMD EPYC), summing to 18 min.", "r²SCAN+rVV10 single point, 7 runs: from 20 s (10 atoms, 44 k-points) to 48 s (20 atoms, 16 k-points, cell with vacuum) on 4 vCPUs (AMD EPYC), summing to 3.4 min.", "r²SCAN+rVV10 single point with band energies, 4 runs (cell with vacuum): from 44 s (40 atoms, 16 k-points, bands at 13 k-points) to 4.7 min (80 atoms, 5 k-points, bands at 15 k-points) on 16 vCPUs (AMD EPYC), summing to 9.8 min.", "r²SCAN+rVV10 single point with band energies (10 atoms, 25 k-points, bands at 1 k-point): 10 s on 4 vCPUs (AMD EPYC).", "HSE06 single point with band energies (10 atoms, 25 k-points, bands at 1 k-point): 26 s on 16 vCPUs (AMD EPYC).", "HSE06 single point (50 atoms, 2 k-points, cell with vacuum): 37 min on 32 vCPUs (AMD EPYC).", "HSE06 single point, 3 runs (cell with vacuum): from 4.4 min (20 atoms, 4 k-points) to 47 min (50 atoms, 3 k-points) on 16 vCPUs (AMD EPYC), summing to 56 min.", "Together these used 46 vCPU-hours.", "These runs were for 6 cuts of its faces together."]}}